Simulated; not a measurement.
{"formula": "RbAl3P6O20", "space_group": "C222_1", "property": "band gap under pressure", "method": {"name": "r²SCAN, from cells of slightly less and more volume with the shape and atoms relaxed, at 0 K", "program": "dft", "known_error": "In our tests of r²SCAN on nine mostly stiff crystals without moments, the gap's dE/d ln V was on average 1.0 eV from the measured one and its dE/dP 7 meV per GPa, though a soft crystal's error per GPa can be many times that."}, "notes": ["The remaining notes are on the crystal's structure and ground state.", "The gap in r²SCAN is typically 20 to 30% too narrow, by our tests."], "structure": {"cell": {"a": 9.909, "b": 12.928, "c": 11.96}, "sites": [["Rb", "4a", 0.0231, 0, 0], ["Al", "4a", 0.6324, 0, 0], ["Al", "4b", 0, 0.2069, 0.25], ["Al", "4b", 0, 0.748, 0.25], ["P", "8c", 0.0531, 0.2939, 0.4889], ["P", "8c", 0.2299, 0.3642, 0.3176], ["P", "8c", 0.2361, 0.4318, 0.7767], ["O", "8c", 0.0113, 0.2108, 0.4076], ["O", "8c", 0.0348, 0.3903, 0.0164], ["O", "8c", 0.0737, 0.2525, 0.6042], ["O", "8c", 0.1216, 0.1452, 0.7975], ["O", "8c", 0.1271, 0.3529, 0.7861], ["O", "8c", 0.128, 0.1028, 0.238], ["O", "8c", 0.1363, 0.3079, 0.242], ["O", "8c", 0.1901, 0.484, 0.3162], ["O", "8c", 0.2004, 0.3351, 0.445], ["O", "8c", 0.2459, 0.4917, 0.8877]], "relaxed_in": "r²SCAN", "starting_structure": "a measured one from the Crystallography Open Database"}, "values": {"gap_slope_with_pressure_meV_per_GPa": 75.0, "gap_slope_with_log_volume_eV": -4.61, "least_direct_gap_slope_with_log_volume_eV": -4.03, "hydrostatic_bulk_modulus_GPa": 61.4}, "ground_state": {"method": "r²SCAN", "program": "dft", "energy_above_hull_meV_per_atom": 0, "band_gap_eV": 6.38, "magnetic_order": "none"}, "notes_on_the_results": {"notes": ["With 2% less and more volume (steps of 0.02 in ln V), and the shape and atoms relaxed, the pressure changes by +1.27 and −1.19 GPa, which is a bulk modulus of 61.4 GPa. Each 1% of volume changes a by 0.35%, b by 0.40% and c by 0.25%.", "The r²SCAN gap changes by +90 meV when squeezed and by −94 meV when stretched, so dE/d ln V is −4.61 eV and dE/dP is 75.0 meV per GPa.", "The least direct gap changes by +80 meV when squeezed and by −82 meV when stretched, so its dE/d ln V is −4.03 eV and its dE/dP is 65.6 meV per GPa."]}, "run_times": {"this_property": ["r²SCAN relaxation in a fixed cell, 6 runs (60 atoms, 60 k-points): from 45 s (3 steps) to 3.2 min (6 steps) on 16 vCPUs, summing to 10 min.", "r²SCAN single point with band energies, 3 runs (60 atoms, 16 k-points, bands at 13 k-points): 12 to 42 s each on 16 vCPUs, summing to 77 s.", "Together these used 3.1 vCPU-hours."]}}